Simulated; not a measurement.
{"formula": "PdGeO4", "space_group": "C2/m", "property": "spin–orbit splittings at the band edges", "method": {"name": "r²SCAN with spin–orbit coupling", "program": "dft", "known_error": "In our tests on 11 semiconductors with no atom heavier than tellurium, r²SCAN's split-off energies were typically 5% under the measured ones (in Carrier and Wei, arXiv:cond-mat/0403409), while its gaps are usually too narrow, and its spin splittings have had only one test against measurement (Sakano et al., arXiv:1205.3005)."}, "notes": ["The bands, and so the gap, were made self-consistent with spin–orbit coupling, with no atom moved.", "The crystal has an inversion, which with time reversal keeps every level twofold, so no band's spins are split.", "Coordinates of k are in the reciprocal axes of the conventional cell.", "The remaining notes are on the crystal's structure and ground state.", "In our tests on compounds of Rh, Ir, Pd, Pt or Au with oxygen or a halogen, the gap in r²SCAN+rVV10 was typically 30 to 50% narrower than HSE06's, which may itself be too wide."], "values": {"r²SCAN_gap_without_the_coupling_eV": 1.84, "r²SCAN_gap_with_the_coupling_eV": 1.85, "valence_top_at": "near k = (0, 0.35, 0.5)", "conduction_bottom_at": "zone-boundary point k = (0, 0, 0.5)", "valence_spin_splitting_meV": 0, "valence_spin_splitting_coefficient_α_eV_Å": 0, "conduction_spin_splitting_meV": 0, "conduction_spin_splitting_coefficient_α_eV_Å": 0}, "structure": {"cell": {"a": 8.943, "b": 2.937, "c": 5.132, "beta": 101}, "sites": [["Pd", "2a", 0, 0, 0], ["Ge", "2d", 0, 0.5, 0.5], ["O", "4i", 0.1097, 0, 0.3792], ["O", "4i", 0.3891, 0, 0.1441]], "relaxed_in": "r²SCAN+rVV10", "starting_structure": "a calculated one from the Alexandria database"}, "ground_state": {"method": "r²SCAN+rVV10", "program": "dft", "energy_above_hull_meV_per_atom": 95, "magnetic_order": "none"}, "notes_on_the_results": {"notes": ["Without the coupling, neither edge is a threefold level that lies clear of the other bands, so no split-off energy is given."]}, "run_times": {"this_property": ["r²SCAN single point, 2 runs (6 atoms): 5 s (128 k-points) and 9 s (648 k-points) on 4 vCPUs (AMD EPYC).", "r²SCAN single point with band energies, 3 runs (6 atoms, 128 k-points): from 6 s (bands at 45 k-points) to 8 s (bands at 235 k-points) on 4 vCPUs (AMD EPYC), summing to 20 s.", "r²SCAN+SOC single point with band energies (6 atoms, 128 k-points, with a search for the band edges over many further k-points): 7 s on 16 vCPUs (AMD EPYC).", "Together these used 4.1 vCPU-minutes."]}}